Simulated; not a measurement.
{"formula": "Fe3Sn", "space_group": "P6_3/mmc", "property": "lattice thermal conductivity", "of": {"temperature_K": 600}, "method": {"name": "the phonons' Boltzmann equation with three-phonon, four-phonon and isotope scattering but none by electrons or spins, and wave-like tunnelling between branches, on forces from r²SCAN", "program": "The DFT code, phono3py 4.13 and FourPhonon 1.3, with our own scripts for the force constants", "known_error": "In our tests near 300 K, some in PBEsol, crystals that were too anharmonic for this method or had imaginary modes came out at 0.3 to 4 times the measured value."}, "notes": ["The supercells' electrons are smeared by 0.2 eV, which weakens any anomaly that comes from the Fermi surface.", "Wavevectors q are in the reciprocal axes of the conventional cell.", "The values leave out spin–orbit coupling.", "The remaining notes are on the crystal's structure and ground state.", "r²SCAN puts the magnetic metals Cr, Fe and Co too low in energy beside many of their compounds, so one that has been made can seem unstable, most of all where that element is among its competing phases. r²SCAN puts grey tin, the reference for Sn, about 0.1 eV per atom too far below white tin, the metal (against the real difference in Mehl et al., arXiv:2010.07168). So a metal's formation energy can be about 0.1 eV too high for each Sn atom, as our fit to measured intermetallics also finds, with a wide scatter. That changes its energy above the hull only where elemental Sn is a competing phase.", "r²SCAN can give a metal moments that are too large, or that the real one lacks, and can choose the wrong order."], "caution": "Some of these results are doubtful; see the notes after them.", "values": {"conductivity_W_per_m_K": null}, "structure": {"cell": {"a": 5.484, "c": 4.351}, "sites": [["Fe", "6h", 0.8493, 0.6986, 0.25], ["Sn", "2c", "1/3", "2/3", 0.25]], "relaxed_in": "r²SCAN", "starting_structure": "a measured one from the Crystallography Open Database"}, "ground_state": {"method": "r²SCAN", "program": "dft", "energy_above_hull_meV_per_atom": 64, "magnetic_order": "ferromagnetic"}, "notes_on_the_results": {"notes": ["The conductivity isn't settled, since at 600 K the calculated widths of its phonons are on average 10.3% of their frequencies, and we trust this perturbation theory only up to 8%. The fitted force constants give no imaginary phonon.", "The solution itself came to 1.33 W/(m K), as a mean over directions. That and the figures below may be far off, and count as no values. In our tests, crystals that were too anharmonic mostly came out at 0.4 to 0.9 times their measured conductivities, but CuI at 4 times. The force constants were fitted to the forces in 78 randomly displaced supercells, without the long-range forces of Born charges, which need a gap.", "By direction, the solution came to 1.14 W/(m K) in the plane of a and b, and 1.69 along c.", "The forces are those of the ferromagnetic state that was calculated, at 0 K. Heat that the spins carry is left out, and so is their scattering of phonons. That scattering would lower the lattice's part, above all where the spins are disordered. In r²SCAN the crystal has no gap, or one of under 0.1 eV. Heat that electrons carry, which is most of a good metal's, is left out, and so is their scattering of phonons. In our test, InAs, InSb and black phosphorus, whose calculated gaps are under 0.1 eV, came within 13% of their measured conductivities. Cu, TiC and θ-TaN came within 15% of the lattice's part in published calculations that have that scattering, but W was 4 times as high. Al was about 2 to 3.5 times as high as published even without it. TiN, HfN, TaC and NbC, which were checked for their high values, were 4 to 9 times as high as published lattice parts.", "The heat capacity is 2.88 MJ/(m³ K). In displacements as large as classical thermal motion's, the cubic forces are 26% of the harmonic ones. The strongest bonds set that figure, which says little of a loosely held atom. Over all the modes, most of which carry little heat, the phonons' widths are on average 10.3% of their frequencies. Four-phonon collisions make 12% of the scattering of those that carry the heat.", "Half of the heat is carried by phonons below 58 cm⁻¹, and nine tenths below 179, in a spectrum that reaches 265. Half is carried by free paths of over 5.1 nm, in modes that hold 0.88% of the heat capacity. Half is carried by phonons that are faster than 2.3 km/s, and half by those that live longer than 1.9 ps. These medians follow whichever modes still carry the heat, so more scattering can raise them.", "By frequency, in steps of 25 cm⁻¹ from zero, the shares of the heat are 9, 34, 19, 10, 7, 6, 5, 5 and 3%, with 3% above 225. By branch, counted from the lowest at each wavevector, the first 6 carry 15, 21, 32, 4, 3 and 3%, and the other 18 together 22%.", "These are the 8 modes with the largest shares of the heat on this mesh of 1,573 wavevectors, each with its number of equivalent wavevectors, its frequency, speed and lifetime, and their joint share: branch 3 at q = (1/11, 0, 0), ×6, 30 cm⁻¹, 4.6 km/s, 13 ps, 7.2%; branch 3 at q = (1/11, 0, 1/13), ×12, 41 cm⁻¹, 4.7 km/s, 5.0 ps, 5.0%; branch 2 at q = (1/11, 0, 1/13), ×12, 26 cm⁻¹, 2.9 km/s, 11 ps, 4.1%; branch 2 at q = (1/11, 0, 0), ×6, 16 cm⁻¹, 2.4 km/s, 25 ps, 3.9%; branch 3 at q = (0, 0, 1/13), ×2, 32 cm⁻¹, 5.4 km/s, 13 ps, 3.3%; branch 3 at q = (1/11, 0, 2/13), ×12, 67 cm⁻¹, 4.8 km/s, 2.6 ps, 2.2%; branch 1 at q = (1/11, 0, 1/13), ×12, 21 cm⁻¹, 2.4 km/s, 7.6 ps, 2.0%; branch 3 at q = (1/11, 1/11, 1/13), ×12, 56 cm⁻¹, 4.2 km/s, 2.9 ps, 1.9%. The modes nearest Γ also stand for the longer waves that the mesh misses, so their shares, and those of the lowest frequencies, depend on the mesh.", "It would be 10% higher without four-phonon scattering, the same with one isotope of each element, and the same by relaxation times. Tunnelling between modes gives 28% of it, or 0.37 W/(m K), which is left out of the shares of the heat above. Tunnelling isn't calculated again for any figure in grains, with one isotope or without four-phonon scattering. Our own correction for the longest sound waves, which phono3py's mesh samples poorly, gives 9% of the conductivity. In grains of 100 nm, whose walls scatter every phonon, it is 1.20 W/(m K), or 90% as much.", "At 600 K its phonons are strongly damped. Heat then also shifts their frequencies, which is left out, and can change the value by a third or more.", "A separate calculation of its harmonic spectrum, by frozen waves, found no imaginary mode at its own wavevectors."]}, "run_times": {"this_property": ["Drawing of randomly displaced supercells: 2 s on 4 vCPUs (AMD EPYC).", "r²SCAN single point, 82 runs (spin-polarised): from 27 s (24 atoms, 60 k-points) to 2.2 min (40 atoms, 112 k-points) on 16 vCPUs, summing to 83 min.", "phono3py and FourPhonon, phonon Boltzmann transport with three-phonon scattering and randomly sampled four-phonon processes, after a fit of force constants to given forces (8 atoms, 1,573 three-phonon q-points): 4.8 min on 16 vCPUs (AMD EPYC).", "Together these used 23 vCPU-hours."]}}